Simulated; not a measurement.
{"formula": "Sc3Ru3Ge2As", "space_group": "P-62m", "property": "plasma frequency and Fermi velocity", "method": {"name": "r²SCAN", "program": "The DFT code and BoltzTraP2 26.3.1", "known_error": "In our tests on 28 metals, its plasma frequencies missed the measured ones by 13% in the median and were mostly too high, most of all in the magnets Fe and FeSn, at 1.7 and 2.6 times the measured."}, "notes": ["BoltzTraP2 interpolated the bands from 140 irreducible k-points. The sums over the Fermi surface are at 300 K, without spin–orbit coupling. The plasma frequency is Drude's, unscreened. All electrons are taken to have one mean free path λ, which isn't calculated. Correlations that make electrons heavier are left out."], "caution": "Some of these results are doubtful; see the notes after them.", "values": {"plasma_frequency_eV": 4.02, "rms_fermi_velocity_1e5_m_per_s": 5.0, "resistivity_times_mean_free_path_1e-16_ohm_m2": 15.4, "lowest_plasma_frequency_eV": 1.14, "highest_plasma_frequency_eV": 6.77, "resistivity_times_mean_free_path_along_best_axis_1e-16_ohm_m2": 5.41, "resistivity_times_mean_free_path_along_worst_axis_1e-16_ohm_m2": 195}, "structure": {"cell": {"a": 6.863, "c": 3.574}, "sites": [["Sc", "3f", 0.405, 0, 0], ["Ru", "3g", 0.7538, 0, 0.5], ["Ge", "2d", "1/3", "2/3", 0.5], ["As", "1a", 0, 0, 0]], "relaxed_in": "r²SCAN", "starting_structure": "a calculated one from the Open Quantum Materials Database"}, "ground_state": {"method": "r²SCAN", "program": "dft", "energy_above_hull_meV_per_atom": 76, "magnetic_order": "none"}, "notes_on_the_results": {"notes": ["The plasma frequency is 1.14 eV in the ab plane and 6.77 along c, with a root mean square of 4.02. On their own k-mesh, these sums have 0.40 states per eV and atom at the Fermi level.", "The resistivity times λ is 195 × 10⁻¹⁶ Ω m² in the ab plane and 5.41 along c, with a harmonic mean of 15.4.", "Its free electrons move almost only along one direction. Such a metal often opens a gap by a Peierls distortion, which needs a larger cell or less symmetry than the relaxation allows."]}, "run_times": {"this_property": ["r²SCAN single point with band energies, 2 runs (9 atoms, 396 k-points): 25 s (bands at 56 k-points) and 36 s (bands at 140 k-points) on 4 vCPUs (AMD EPYC).", "r²SCAN single point with band energies (9 atoms, 396 k-points, bands at 320 k-points): 20 s on 16 vCPUs (AMD EPYC).", "BoltzTraP2, band interpolation and Boltzmann transport, 2 runs (9 atoms, 5 bands): 2 s (56 irreducible k-points) and 3 s (140 irreducible k-points) on 4 vCPUs (AMD EPYC).", "Together these used 9.7 vCPU-minutes."]}}